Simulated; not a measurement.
{"material": "amorphous Al₅₁Hf₄₉ oxide", "nominal_atomic_percent": {"Al": 18.58, "Hf": 17.85, "O": 63.57}, "how_its_cells_were_made": "The learned potential PET-MAD-S 1.6 cooled 6 melts of about 97 atoms (starting temperature 3900 to 4400 K) at 86 to 97 K/ps, with its pressure corrected to DFT's, to 45% of their starting temperature, and then to 300 K in a few ps. VASP, in r²SCAN+rVV10 without spin, then relaxed each glass's atoms and volume at 0 K. Springs kept the hot anions from pairing. So fast a quench leaves more disorder than a real glass has, and the composition may really crystallise or unmix.", "cell": "Number 2 of 6. One cell's values scatter about the glass's.", "atoms_in_the_cell": {"Al": 18, "Hf": 17, "O": 61}, "structure": {"method": "A learned potential's quench, last relaxed in r²SCAN+rVV10 by our DFT code.", "cubic_cell_side_angstrom": 10.216, "positions_angstrom": {"Al": [[7.77, 8.82, 8.37], [6.98, 5.97, 5.19], [6.75, 4.15, 2.98], [4.99, 7.73, 9.06], [4.36, 5.9, 6.81], [1.29, 3.96, 2.51], [7.93, 5.2, 0.29], [4.12, 9.32, 3.47], [4.67, 1.25, 6.53], [2.93, 8.82, 0.7], [5.25, 8.33, 6.02], [3.76, 1.95, 9.33], [6.82, 4.17, 7.48], [2.3, 6.01, 1.55], [9.97, 6.32, 7.29], [2.44, 1.46, 2.35], [9.03, 8.52, 5.7], [0.91, 9.23, 3.11]], "Hf": [[2.2, 9.09, 7.69], [0.72, 0.73, 10.06], [5.46, 6.9, 2.36], [9.28, 1.3, 6.89], [6.96, 0.82, 4.62], [4.97, 4.86, 10.08], [1.93, 6.92, 5.08], [9.14, 6.78, 3.3], [9.4, 1.83, 2.72], [1.94, 1.2, 5.35], [7.72, 9.45, 1.63], [7.69, 1.89, 9.62], [4.29, 3.7, 4.73], [9.54, 4.04, 5.4], [0.37, 4.05, 9.33], [10.04, 7.56, 0.17], [5.51, 1.69, 1.73]], "O": [[3.22, 5.4, 5.45], [3.96, 5.59, 1.59], [0.82, 0.75, 3.61], [9.79, 6.01, 9.13], [0.67, 10.19, 6.61], [0.02, 5.97, 5.27], [8.24, 8.4, 10.06], [0.2, 4.56, 7.37], [1.49, 5.83, 3.12], [5.94, 0.06, 2.94], [7.33, 7.66, 2.45], [5.24, 4.31, 6.7], [10.16, 2.12, 8.79], [5.64, 7.08, 0.3], [6.6, 5.1, 1.48], [8.82, 3.66, 0.07], [5.6, 10.04, 5.76], [2.34, 0.92, 8.97], [7.74, 2.67, 7.73], [8.23, 10.03, 5.93], [3.43, 0.71, 3.65], [7.47, 2.52, 2.61], [5.01, 1.5, 8.21], [5.03, 7.99, 4.18], [6.0, 2.9, 0.13], [9.12, 6.08, 1.34], [3.54, 8.75, 9.28], [0.07, 8.3, 4.46], [5.86, 6.71, 6.31], [0.69, 9.09, 9.28], [2.56, 3.07, 3.37], [4.28, 6.14, 8.57], [3.47, 3.68, 9.48], [1.85, 7.42, 0.72], [1.82, 9.99, 1.51], [3.58, 7.78, 6.54], [4.2, 8.56, 1.85], [3.33, 2.47, 5.99], [8.12, 5.04, 3.86], [10.1, 3.59, 3.44], [8.47, 2.22, 5.11], [5.7, 2.24, 5.27], [0.54, 2.48, 5.99], [8.87, 7.8, 7.32], [6.85, 5.05, 9.05], [6.08, 8.57, 7.99], [5.14, 3.25, 2.91], [6.6, 0.44, 0.45], [3.69, 1.5, 0.97], [9.86, 8.48, 2.03], [7.94, 7.43, 4.84], [8.36, 0.28, 8.48], [1.22, 7.35, 7.02], [1.36, 4.69, 0.84], [0.98, 2.24, 1.45], [7.94, 4.98, 6.37], [3.21, 0.08, 6.47], [8.47, 0.12, 3.29], [5.73, 5.36, 3.99], [9.06, 0.87, 0.87], [2.42, 8.51, 3.84]]}}, "density": {"method": "The volume that VASP's r²SCAN+rVV10 gave after the learned potential's quench.", "known_error": "It was 4% from the measured density (root mean square) in 45 oxide glasses and dense films.", "g_per_cm3": 7.0}, "thermal_conductivity": {"method": "Calculated by the harmonic theory of Allen and Feldman, in r²SCAN+rVV10 without spin, by our plane-wave PAW DFT code. That relaxed the cell's atoms again at its volume, to 0.003 eV/Å, and found its force constants by perturbation theory, at 500 eV and Γ. They were interpolated to 4×4×4 wavevectors, with the long-ranged forces of the Born charges. A mode's diffusivity sums its couplings to the others by the heat flux, and we gave that sum's delta function a Gaussian's standard deviation of 1.4 meV, which is four spacings of the lower half of the modes. The modes have Bose–Einstein statistics, and the structure is frozen at every temperature. Anharmonicity, the long free paths of sound waves, any electrons' heat and a film's interfaces are left out.", "known_error": "It usually reads low, and it failed its check on films. For about 55 bulk oxide glasses at room temperature, it gave a median 0.8 of the measured value, and 0.65 to 1.1 for eight in ten. About a quarter of those were measured as diffusivities, which we multiplied by our own heat capacities. For 19 oxide and nitride films the median was 0.8 too, but that range was 0.5 to 1.6, and it predicted the changes between one laboratory's films no better than assuming none. In–Zn and In–Ga–Zn oxides read 0.45 to 0.75, and no oxide of Hf or Zr could be checked. Other temperatures are nearly unchecked, and the cold values can be much lower still, as Si₃N₄'s was at 100 K.", "at_300_k_w_per_m_k": 0.953, "along_x_y_and_z_at_300_k_w_per_m_k": [0.948, 0.956, 0.954], "by_temperature_w_per_m_k": {"100 K": 0.393, "150 K": 0.589, "200 K": 0.746, "250 K": 0.864, "300 K": 0.953, "400 K": 1.07, "500 K": 1.13, "600 K": 1.17}}, "dielectric_response": {"method": "Perturbation theory in r²SCAN+rVV10 by our DFT code, on a shifted 2×2×2 mesh, with the ions' part from the harmonic modes at Γ. One soft mode can dominate that part in a cell.", "known_error": "These weren't themselves checked against measurements. In 356 oxide cells both constants were a median 2% above those of a method in VASP, whose static constant erred by about 25% against measured oxides. That one was 1.6 to 1.8 times too high for five of nine films with much La or Zr, and only 0.4 to 0.6 of the four highest measured constants, those of Nb₂O₅, SrTa₂O₆, LaLuO₃ and a bismuth borate.", "electronic_dielectric_constant": 3.76, "static_dielectric_constant": 15.4, "mean_born_charges_e": {"Al": 2.95, "Hf": 4.8, "O": -2.21}}, "run_times": ["r²SCAN+rVV10 relaxation, perturbation theory with a field and Allen–Feldman sums in our DFT code (96 atoms): 471 s on 16 vCPUs (AMD EPYC)."]}